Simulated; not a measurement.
{"material": "amorphous SiO₂/largely crystalline HfO₂ with an oxide layer of 75% Dy and 25% Y", "family": "dipole layers between amorphous silica and largely crystalline hafnia", "design": {"dopant": "Y", "codopant": "Dy", "share": 75}, "added_cations_1e14_per_cm2": {"Dy": 5.44, "Y": 1.81}, "method": "Learned potentials made this structure. NEP89 quenched the two films, and PET-MAD relaxed them, and then, with every mass set to 25 u, melted the middle of the stack at 5000 K, held it at 3200 K for 4.5 ps, cooled it to 1400 K in 9 ps and then to 100 K, and relaxed it. r²SCAN in our DFT code at 500 eV (PAW, Γ point, dipole correction) then relaxed it for up to 12 steps, towards 0.12 eV/Å. Atoms tagged 0 stayed where the potentials put them, and those tagged 2 moved as one body. The undoped stacks' and crystalline oxides' values were calculated beforehand in our DFT code, with the same PAW files. A threshold shift is the vacuum step of a blank, which is the same stack with a layer of HfO₂, less this stack's. The learned potential is poor for open 4f shells, so it melted Y in place of Dy, and only the DFT relaxation tells the two apart. There Dy is trivalent, with its 4f electrons held in the core, so their levels are left out of the gap.", "check_against_measurements": "This method missed its check: for six elements, differences between mean shifts were 0.32 V off, where 0.25 was allowed and predicting no change gives 0.44. That supports a large change's direction, and not its size. The other quantities are unchecked. Measured with Dy alone, in other stacks: about −0.25 V from a 1 nm cap, of which an unknown share reached the interface (Van Elshocht et al., Journal of Vacuum Science and Technology B 27, 209, 2009). Measured with Y alone, in other stacks: −0.14 V for 0.1 nm of its oxide, and −0.22 V for 0.7 nm (Zheng et al., IEEE Transactions on Electron Devices, 2022).", "limits": "There is no silicon channel, gate metal or fixed charge, and the layer was put at the interface by hand. The potentials have no explicit long-range electrostatics. PET-MAD's energies favour large dipoles more than r²SCAN's do, so it probably exaggerates differences between layers. The slab's free faces can set its gap. The melt's height is fixed by an assumed volume for each oxide, which the added thickness mostly repeats.", "note": "This is one small glass. Its step scatters from glass to glass by 0.6 to 1.2 V, depending on the layer, so only the mean of many is a prediction. A state's shares are as our DFT code divides it among the atoms, and another division would give other shares.", "caution": "Some of these results are doubtful; see the notes after them.", "zero_of_the_shifts": "The blank only adds HfO₂ to HfO₂, which should shift nothing, yet its vacuum step lies 0.26 ± 0.05 V from that of the stack with no layer, for an unknown cause. So the zero of these shifts is unsure by about that much, and those from the blank were mostly more negative than the measured ones.", "threshold_shift_of_all_cells_V": {"mean": -0.321, "standard_error": 0.068, "cells": 128, "mean_from_the_stack_with_no_layer": -0.056}, "r2SCAN": {"vacuum_step_hafnia_less_silica_eV": -1.904, "slab_gap_eV": 3.938, "highest_filled_state_shares": {"O": 0.95, "Si": 0.04, "Hf": 0.0, "Y": 0.0, "Dy": 0.01}, "lowest_empty_state_shares": {"O": 0.4, "Si": 0.0, "Hf": 0.6, "Y": 0.0, "Dy": 0.0}, "threshold_shift_V": 0.26, "largest_force_left_eV_per_angstrom": 0.068, "dopants": {"Dy": {"effective_coordination_number": 5.25, "oxygen_bond_angstrom": 2.26, "share_of_its_oxygens_on_Si": 0.58, "share_of_its_oxygens_on_Hf": 0.42}, "Y": {"effective_coordination_number": 5.46, "oxygen_bond_angstrom": 2.275, "share_of_its_oxygens_on_Si": 0.1, "share_of_its_oxygens_on_Hf": 0.8}}, "Si_O_Si_bridges": 40, "oxygens_on_one_Si": 16, "O_O_bonds": 0}, "structure_from_the_learned_potentials": {"cell_angstrom": [10.5, 10.5, 29.0], "elements": "O O O O O O Si Si Si O O O Si O Si Si Si Si O O O O O Si O O O Si O O Si O O O Si O O O Si O O Si O O O O O Si Si O Si O O O O O Si O O Si O Si O Si Si Si O O Si O O O O Hf Hf O Hf Hf O O Hf O O O Hf O O O O O O O Hf O Hf O O O O O Hf Hf O O O Hf Hf Hf O Hf O Hf O O O Hf O Hf O O O O O Hf O O O O O Hf O O Hf O Hf O O O Hf O O Hf Hf O Y Dy O O O O Dy O Dy O Dy O O Y O O O Dy Dy O", "tags": "11001100000011010001100001110101101101101100000100001011100001010101011112222112122221212122212121222122211211112112121221211112221211111111221211111111111111111111", "positions_angstrom": [[10.212, 9.882, 12.305], [3.954, 5.244, 10.619], [2.245, 6.961, 5.846], [9.739, 0.756, 5.059], [1.477, 0.984, 10.932], [5.746, 10.458, 10.518], [4.377, 3.445, 6.627], [8.325, 4.834, 6.408], [2.793, 5.748, 6.774], [3.972, 4.904, 5.995], [1.731, 2.239, 8.697], [9.006, 8.667, 5.387], [6.779, 0.242, 11.734], [3.328, 7.223, 12.975], [6.05, 4.673, 8.635], [5.365, 0.93, 14.405], [5.438, 9.182, 6.463], [8.047, 7.608, 6.184], [8.058, 1.578, 6.83], [4.511, 6.869, 17.917], [3.647, 7.746, 10.294], [2.16, 9.079, 7.596], [0.265, 2.458, 6.636], [9.608, 6.411, 8.418], [4.755, 3.789, 8.187], [6.672, 3.976, 9.955], [8.281, 8.43, 14.0], [0.907, 10.003, 11.195], [3.973, 8.956, 5.788], [8.865, 4.171, 15.693], [6.451, 1.424, 6.708], [7.181, 4.711, 12.709], [3.792, 5.489, 15.758], [10.213, 9.863, 7.266], [10.323, 6.2, 11.409], [10.002, 4.909, 12.323], [1.187, 9.284, 5.189], [5.683, 6.219, 9.013], [3.723, 6.947, 16.464], [9.506, 5.06, 7.52], [9.552, 5.894, 9.968], [8.935, 8.868, 12.579], [5.422, 9.258, 8.107], [1.712, 4.614, 7.246], [3.032, 2.526, 6.513], [6.487, 8.022, 6.057], [5.645, 2.652, 5.996], [4.138, 6.404, 9.512], [9.346, 2.083, 5.97], [3.34, 6.514, 8.087], [2.411, 8.58, 6.06], [6.914, 4.845, 7.254], [7.815, 9.487, 11.611], [8.411, 7.38, 7.793], [0.47, 9.39, 9.756], [9.443, 7.362, 12.139], [2.656, 1.618, 9.938], [0.404, 7.352, 8.19], [8.251, 6.157, 5.47], [1.647, 2.975, 7.268], [6.047, 0.08, 5.904], [2.672, 7.546, 11.582], [5.942, 1.275, 8.24], [3.705, 4.063, 16.572], [10.173, 9.781, 5.645], [5.138, 0.09, 9.043], [8.738, 3.546, 5.486], [3.563, 0.456, 9.203], [0.667, 8.96, 8.21], [0.587, 1.593, 18.047], [2.117, 9.112, 11.845], [6.032, 0.016, 13.176], [1.843, 4.301, 20.239], [2.008, 4.457, 22.408], [9.005, 4.45, 22.415], [0.256, 0.315, 22.117], [0.262, 7.04, 23.51], [5.89, 5.434, 18.538], [5.49, 9.521, 20.263], [7.259, 5.566, 22.13], [0.381, 8.266, 19.816], [7.259, 0.316, 22.124], [5.511, 5.896, 23.941], [0.241, 3.037, 21.926], [3.758, 1.787, 23.51], [7.517, 4.13, 18.131], [2.006, 0.647, 23.927], [2.117, 7.011, 19.878], [5.505, 3.085, 23.894], [3.292, 4.397, 18.209], [2.016, 8.34, 23.873], [3.775, 8.289, 21.921], [0.252, 1.788, 23.509], [3.731, 1.563, 18.21], [3.766, 7.042, 23.509], [9.088, 1.532, 16.171], [9.012, 8.337, 23.887], [9.012, 8.956, 16.653], [2.012, 5.9, 23.933], [2.0, 3.087, 23.876], [5.512, 9.702, 22.405], [1.605, 5.556, 18.587], [9.008, 0.642, 23.934], [3.761, 0.316, 22.115], [5.516, 8.338, 23.884], [5.436, 0.353, 18.544], [7.142, 8.209, 19.778], [5.511, 4.451, 22.417], [2.015, 9.52, 20.306], [3.744, 2.908, 19.78], [5.279, 3.808, 16.964], [8.838, 5.624, 17.225], [5.503, 0.642, 23.932], [9.018, 9.087, 20.137], [7.596, 6.585, 18.694], [7.255, 1.788, 23.517], [2.037, 1.762, 20.151], [9.007, 9.701, 22.408], [3.741, 9.534, 18.35], [9.014, 5.895, 23.938], [3.766, 3.038, 21.928], [10.363, 6.81, 18.472], [3.763, 5.564, 22.125], [2.121, 0.365, 18.702], [9.058, 1.601, 19.812], [5.527, 6.927, 20.092], [5.475, 1.739, 20.048], [8.999, 3.085, 23.892], [7.254, 3.035, 21.932], [2.01, 9.706, 22.401], [2.471, 3.221, 16.018], [0.258, 5.563, 22.124], [3.889, 8.083, 19.763], [7.074, 1.519, 18.118], [0.154, 2.87, 19.794], [9.031, 4.094, 20.34], [0.645, 9.438, 18.175], [5.512, 4.244, 20.112], [0.326, 8.142, 16.443], [4.395, 8.122, 15.616], [0.256, 8.288, 21.924], [7.264, 7.042, 23.516], [7.403, 2.8, 19.765], [7.265, 8.286, 21.926], [9.045, 0.282, 17.89], [7.136, 2.67, 16.096], [1.25, 9.124, 15.124], [2.154, 6.999, 17.031], [7.378, 6.435, 16.037], [5.797, 2.485, 14.257], [8.332, 3.652, 11.348], [1.337, 6.659, 11.184], [6.988, 8.694, 15.838], [6.822, 9.328, 18.12], [3.075, 9.135, 14.08], [10.082, 6.422, 15.758], [0.124, 4.221, 18.043], [0.258, 2.875, 16.215], [7.445, 1.708, 11.654], [3.812, 0.588, 14.392], [6.106, 0.379, 15.811], [8.511, 5.907, 14.061], [5.056, 3.821, 11.71], [3.624, 2.496, 10.856]]}, "structure_after_r2SCAN": {"cell_angstrom": [10.5, 10.5, 29.0], "elements": "O O O O O O Si Si Si O O O Si O Si Si Si Si O O O O O Si O O O Si O O Si O O O Si O O O Si O O Si O O O O O Si Si O Si O O O O O Si O O Si O Si O Si Si Si O O Si O O O O Hf Hf O Hf Hf O O Hf O O O Hf O O O O O O O Hf O Hf O O O O O Hf Hf O O O Hf Hf Hf O Hf O Hf O O O Hf O Hf O O O O O Hf O O O O O Hf O O Hf O Hf O O O Hf O O Hf Hf O Y Dy O O O O Dy O Dy O Dy O O Y O O O Dy Dy O", "tags": "11001100000011010001100001110101101101101100000100001011100001010101011112222112122221212122212121222122211211112112121221211112221211111111221211111111111111111111", "positions_angstrom": [[10.208, 10.058, 12.18], [3.969, 5.314, 10.644], [2.245, 6.961, 5.846], [9.739, 0.756, 5.059], [1.531, 1.077, 10.917], [5.623, 10.556, 10.548], [4.377, 3.445, 6.627], [8.325, 4.834, 6.408], [2.793, 5.748, 6.774], [3.972, 4.904, 5.995], [1.731, 2.239, 8.697], [9.006, 8.667, 5.387], [6.781, 0.402, 11.621], [3.348, 7.438, 12.904], [6.05, 4.673, 8.635], [5.346, 1.327, 14.145], [5.438, 9.182, 6.463], [8.047, 7.608, 6.184], [8.058, 1.578, 6.83], [4.519, 7.344, 17.38], [3.708, 7.807, 10.225], [2.16, 9.079, 7.596], [0.265, 2.458, 6.636], [9.608, 6.411, 8.418], [4.755, 3.789, 8.187], [6.704, 4.002, 9.936], [8.219, 8.599, 13.646], [0.911, 10.118, 11.093], [3.973, 8.956, 5.788], [8.975, 4.722, 15.276], [6.451, 1.424, 6.708], [7.204, 4.856, 12.582], [4.068, 5.964, 15.181], [10.213, 9.863, 7.266], [10.37, 6.294, 11.332], [10.004, 5.105, 12.348], [1.187, 9.284, 5.189], [5.699, 6.225, 8.996], [3.862, 7.407, 15.86], [9.506, 5.06, 7.52], [9.582, 5.835, 9.944], [8.941, 9.043, 12.28], [5.422, 9.258, 8.107], [1.712, 4.614, 7.246], [3.032, 2.526, 6.513], [6.487, 8.022, 6.057], [5.645, 2.652, 5.996], [4.162, 6.424, 9.496], [9.346, 2.083, 5.97], [3.34, 6.514, 8.087], [2.411, 8.58, 6.06], [6.914, 4.845, 7.254], [7.836, 9.698, 11.327], [8.411, 7.38, 7.793], [0.412, 9.478, 9.705], [9.47, 7.555, 11.832], [2.709, 1.658, 9.894], [0.404, 7.352, 8.19], [8.251, 6.157, 5.47], [1.647, 2.975, 7.268], [6.047, 0.08, 5.904], [2.707, 7.612, 11.486], [5.942, 1.275, 8.24], [3.868, 4.53, 15.956], [10.173, 9.781, 5.645], [5.11, 0.1, 9.019], [8.738, 3.546, 5.486], [3.534, 0.457, 9.136], [0.667, 8.96, 8.21], [0.752, 2.215, 17.383], [2.115, 9.184, 11.641], [6.154, 0.196, 13.159], [2.031, 4.992, 19.629], [2.198, 5.153, 21.758], [9.195, 5.147, 21.765], [0.446, 1.011, 21.467], [0.451, 7.736, 22.86], [6.169, 6.151, 17.871], [5.682, 10.185, 19.631], [7.449, 6.262, 21.48], [0.588, 8.932, 19.189], [7.449, 1.013, 21.474], [5.7, 6.593, 23.291], [0.43, 3.733, 21.276], [3.947, 2.483, 22.86], [7.672, 4.679, 17.556], [2.196, 1.343, 23.277], [2.314, 7.698, 19.226], [5.695, 3.781, 23.244], [3.331, 4.871, 17.527], [2.206, 9.036, 23.223], [3.965, 8.985, 21.271], [0.442, 2.485, 22.859], [3.913, 2.162, 17.566], [3.956, 7.738, 22.859], [9.246, 2.106, 15.494], [9.202, 9.034, 23.237], [9.111, 9.574, 16.036], [2.202, 6.596, 23.283], [2.19, 3.783, 23.226], [5.701, 10.398, 21.755], [1.829, 6.195, 17.981], [9.198, 1.338, 23.284], [3.95, 1.013, 21.465], [5.706, 9.035, 23.234], [5.619, 0.964, 17.826], [7.367, 8.86, 19.186], [5.701, 5.147, 21.767], [2.179, 10.217, 19.661], [3.978, 3.549, 19.115], [5.41, 4.237, 16.42], [9.089, 6.145, 16.882], [5.692, 1.338, 23.282], [9.228, 9.79, 19.483], [7.934, 7.146, 18.333], [7.445, 2.484, 22.867], [2.226, 2.431, 19.478], [9.197, 10.397, 21.758], [3.908, 10.13, 17.697], [9.204, 6.591, 23.288], [3.955, 3.734, 21.278], [10.576, 7.428, 17.896], [3.953, 6.26, 21.475], [2.304, 1.017, 18.034], [9.285, 2.256, 19.212], [5.749, 7.603, 19.412], [5.673, 2.393, 19.361], [9.188, 3.781, 23.242], [7.443, 3.731, 21.282], [2.199, 10.402, 21.751], [2.648, 3.736, 15.301], [0.447, 6.259, 21.474], [4.096, 8.732, 19.126], [7.345, 2.075, 17.534], [0.358, 3.516, 19.159], [9.24, 4.772, 19.679], [0.836, 10.04, 17.511], [5.668, 4.929, 19.447], [0.39, 8.708, 15.871], [4.597, 8.626, 15.122], [0.445, 8.984, 21.274], [7.453, 7.738, 22.866], [7.589, 3.403, 19.155], [7.455, 8.982, 21.276], [9.271, 0.894, 17.257], [7.293, 3.247, 15.576], [1.347, 9.659, 14.558], [2.266, 7.479, 16.292], [7.278, 6.879, 15.886], [5.807, 2.834, 13.814], [8.388, 3.792, 11.271], [1.39, 6.7, 11.098], [6.975, 9.16, 15.368], [6.955, 9.84, 17.509], [3.202, 9.562, 13.638], [10.047, 6.989, 15.284], [0.325, 4.851, 17.418], [0.416, 3.473, 15.537], [7.417, 1.871, 11.543], [3.802, 1.066, 13.978], [5.977, 0.934, 15.624], [8.424, 6.264, 13.778], [5.12, 3.839, 11.689], [3.71, 2.518, 10.774]]}, "notes_on_the_results": {"known_limit": "Where our DFT code holds a lanthanide's 4f shell in the core, it uses pslibrary's PAW files with an added f projector. That projector was set by agreement with VASP, so a repeat in VASP isn't wholly independent. "}, "run_times": ["melt and quench of 2 cells with the learned potential PET-MAD, 64 runs (164 atoms): 2,912 to 4,964 s each on 4 vCPUs (AMD EPYC, Intel Xeon).", "r²SCAN relaxation in our DFT code, 128 runs (164 atoms): 131 to 1,145 s each on 16 vCPUs (AMD EPYC, Intel Xeon).", "HSE06 single point in our DFT code, 4 runs (164 atoms): 548 to 1,209 s each on 16 vCPUs (AMD EPYC, Intel Xeon)."]}